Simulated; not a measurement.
{"material": "amorphous Ga₄₄Zn₂₇Si₁₆Sn₁₃ oxide", "family": "amorphous oxide semiconductors", "design": {"base": "Ga", "second": "Sn", "second_percent": 13, "third": "Si", "third_percent": 16, "fourth": "Zn", "fourth_percent": 27}, "nominal_atomic_percent": {"Ga": 17.53, "O": 60.16, "Si": 6.37, "Sn": 5.18, "Zn": 10.76}, "method": "The learned potential PET-MAD-S 1.6 cooled 6 melts of about 102 atoms (starting temperature 2700 to 3200 K) at 59 to 70 K/ps, with its pressure corrected to DFT's, to 45% of their starting temperature, and then to 300 K in a few ps. r²SCAN+rVV10 then relaxed each glass's atoms and volume at 0 K. Springs kept the hot anions from pairing. So fast a quench leaves more disorder than a real glass has, and the composition may really crystallise or unmix. VASP then calculated the cells in r²SCAN+rVV10 at one k-point, without spin. A cell counts as relaxed if no force is over 0.15 eV/Å. A learned potential proposes how the ions follow a strain or a field, and directions in which it slides are pinned. That can leave one cell's modulus a fifth too high. The moduli are Voigt's averages, an upper bound. Neighbours are counted within 1.32 times the cation's usual distance to its three nearest anions, and their means are over the cations. The mean bond length averages each kind of bond's median. The formation energy is from the elements' crystals and molecules, whose runs had their own cutoff and k-meshes, with no correction. The electrons' responses are plain r²SCAN's. The spectrum is of independent electrons on a finer mesh, with the empty bands raised by HSE06's shift. Tauc's line is fitted where α is 30,000 to 200,000 per cm, and no gap is given where it ends well below the cells' lowest transitions. The index is at 633 nm, from ε∞ in a finite field, with that spectrum's dispersion.", "check_against_measurements": {"summary": "Against measurements on dense films and bulk glasses of oxides and oxynitrides, this method's mean error, and its root-mean-square error in a change, were: density 1% low and 5% (45 cases); Young's modulus 18% low and 21% (29 cases); index 1% high and 3% (34 cases); dielectric constant κ 3% low and 37% (76 cases); Tauc gap 13% low and 23% (31 cases, and 1 with no value). Over amorphous materials of all sorts, they were 1% high and 2% for 50 bond lengths, and 1% high and 13% for 53 coordination numbers. No formation energy or thermal conductivity was compared.", "properties": {"density": {"bar": "met", "least_change_taken_as_resolved": "12%"}, "Young's modulus": {"bar": "missed, with an error in a change of 21% (23% among films), against a bar of 11% and 64% for predicting no change", "least_change_taken_as_resolved": "26%"}, "refractive index": {"bar": "missed, with an error in a change of 4.1% among films, against a bar of 3.5% and 19% for predicting no change", "least_change_taken_as_resolved": "7%"}, "dielectric constant κ": {"bar": "missed, with an error in a change of 37% (45% among films), against a bar of 15% and 90% for predicting no change", "least_change_taken_as_resolved": "57%"}, "mean bond length": {"bar": "missed, with an error in a change of 2.7% among films, against a bar of 2% and 22% for predicting no change", "least_change_taken_as_resolved": "4%"}, "mean coordination number": {"bar": "missed, with an error in a change of 13% (15% among films), against a bar of 10% and 69% for predicting no change", "least_change_taken_as_resolved": "17%"}}}, "density_g_per_cm3": {"mean": 4.927, "standard_error": 0.025, "cells": 6}, "youngs_modulus_gpa": {"mean": 98.821, "standard_error": 3.574, "cells": 6}, "refractive_index": {"mean": 1.856, "standard_error": 0.007, "cells": 4}, "static_dielectric_constant": {"mean": 10.362, "standard_error": 0.166, "cells": 4}, "mean_coordination": {"mean": 4.584, "standard_error": 0.039, "cells": 6}, "mean_bond_length_angstrom": {"mean": 1.91, "standard_error": 0.004, "cells": 6}, "formation_energy_ev_per_atom": {"mean": -2.039, "standard_error": 0.01, "cells": 6}, "reuss_lower_bound_on_youngs_modulus_gpa": 90.551, "neighbours": {"Ga": {"O": {"number": 4.537, "median_distance_angstrom": 1.885}}, "O": {"Ga": {"number": 1.324, "median_distance_angstrom": 1.885}, "Si": {"number": 0.424, "median_distance_angstrom": 1.632}, "Sn": {"number": 0.489, "median_distance_angstrom": 2.048}, "Zn": {"number": 0.797, "median_distance_angstrom": 2.014}}, "Si": {"O": {"number": 4.026, "median_distance_angstrom": 1.632}}, "Sn": {"O": {"number": 5.656, "median_distance_angstrom": 2.048}}, "Zn": {"O": {"number": 4.47, "median_distance_angstrom": 2.014}}}, "notes_on_the_results": {"remarks": ["HSE06's highest filled and lowest empty levels at Γ, which may be a defect's, lie 3.44, 3.10, 3.16, 3.36 eV apart in the cells. It puts the six levels on each side of the gap 1.26 eV further apart, on average, than r²SCAN does.", "No Tauc gap is given, since the fitted line ends below the cells' lowest transitions.", "The cells' own indices are 1.842, 1.869, 1.848, 1.866, and those cells' mean density is 4.943 g/cm³."]}, "run_times": ["melt and quench on the learned potential PET-MAD-S 1.6 (with VASP's single points, to correct its pressure), 6 runs (100 to 103 atoms): 2,108 to 3,982 s each on 16 vCPUs (AMD EPYC, Intel Xeon).", "r²SCAN+rVV10 relaxation in VASP, 6 runs (100 to 103 atoms): 628 to 2,764 s each on 16 vCPUs (AMD EPYC, Intel Xeon).", "r²SCAN response to a field in VASP, 4 runs (100 to 103 atoms): 1,580 to 3,477 s each on 16 vCPUs (AMD EPYC, Intel Xeon).", "r²SCAN+rVV10 force constants in VASP, 4 runs (100 to 103 atoms): 1,153 to 1,559 s each on 16 vCPUs (Intel Xeon).", "r²SCAN+rVV10 elastic constants in VASP, 6 runs (100 to 103 atoms): 2,111 to 3,110 s each on 16 vCPUs (AMD EPYC, Intel Xeon).", "HSE06 levels in VASP, 4 runs (100 to 103 atoms): 311 to 396 s each on 16 vCPUs (AMD EPYC, Intel Xeon).", "r²SCAN optical spectrum in VASP, 4 runs (100 to 103 atoms): 1,312 to 1,924 s each on 16 vCPUs (AMD EPYC, Intel Xeon).", "r²SCAN response to a field in VASP (again, by damped steps, as the Born charges had missed their sum rule) (103 atoms): 1,944 s on 16 vCPUs (Intel Xeon)."]}